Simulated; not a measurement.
{"formula": "CdZnS2", "space_group": "P-4m2", "property": "point defect", "of": {"defect": "S on Zn's site"}, "method": {"name": "r²SCAN supercell at one k-point, searched from several starting structures in PBEsol, corrected for its size, and set against HSE06's band edges", "program": "VASP 6.6.1, with our DFT code for the band edges and the permittivity, and pydefect 0.10.1 for the correction", "known_error": "This sort of defect wasn't checked systematically, but donors' levels deeper than 0.1 eV were 0.4 eV from measured ones on average, and anion vacancies' 0.6 eV; formation energies were 0.5 eV off for Schottky and Frenkel pairs, nearly all in halides, and a like calculation of neutral oxygen vacancies was 0.8 eV off."}, "notes": ["Charges from +4 to −2 were calculated, in a supercell of 48 atoms whose images lie 10.5 Å apart. There, at one k-point, VASP relaxed 23 defect structures with PBEsol, and then, with r²SCAN, the best at each charge that the defect held. A relaxation stops, often at its first step in the second functional, once it is predicted to gain under 4 meV more in the first or 8 meV in the second, and that gain is counted. One that runs out of steps may have up to 50 meV left. The size correction (after Kumagai and Oba) uses a static permittivity of 8.8 to 9.1 by axis.", "The remaining notes are on the crystal's structure and ground state.", "The gap in r²SCAN is typically 20 to 30% too narrow, by our tests."], "caution": "Some of these results are doubtful; see the notes after them.", "values": {"host_band_gap_eV": 2.54, "stable_charges": [2, 1, 0, -1, -2], "transition_levels": [{"charges": "+2/+1", "above_valence_band_eV": 0.09, "below_conduction_band_eV": 2.45}, {"charges": "+1/0", "above_valence_band_eV": 0.69, "below_conduction_band_eV": 1.85}, {"charges": "0/-1", "above_valence_band_eV": 1.77, "below_conduction_band_eV": 0.77}, {"charges": "-1/-2", "above_valence_band_eV": 1.83, "below_conduction_band_eV": 0.71}], "formation_energy_with_fermi_level_at_valence_band_top_eV": {"+3": 1.71, "+2": 1.27, "+1": 1.36, "0": 2.05, "-1": 3.82, "-2": 5.65}, "formation_energy_with_fermi_level_in_mid_gap_eV": 2.05, "growth_for_these_energies": {"favours_the_defect": "most", "chemical_potentials_from_elements_at_0_K_eV": {"S": 0.0, "Zn": -1.96}, "in_equilibrium_with": ["the phases into which the crystal would decompose, in its place", "elemental S", "solid CdS from the Materials Project"]}, "opposite_growth": {"chemical_potentials_from_elements_at_0_K_eV": {"S": -1.62, "Zn": -0.34}, "in_equilibrium_with": ["the phases into which the crystal would decompose, in its place", "elemental Cd", "solid ZnS from the Materials Project"], "adds_to_formation_energy_eV": 3.24}, "unpaired_electrons": {"+2": 0, "+1": 1, "0": 0, "-1": 1, "-2": 0}, "capture_of_a_carrier": {"charge_before": -1, "captures": "hole", "zero_phonon_line_eV": 1.77, "relaxation_energy_eV": 1.06, "mean_phonon_energy_meV": 15, "huang_rhys_factor": 70.0, "classical_barrier_to_nonradiative_capture_eV": 0.12, "emission_peak_if_radiative_eV": 0.71, "emission_width_at_300_K_eV": 0.56}}, "structure": {"cell": {"a": 3.953, "c": 5.709}, "sites": [["Cd", "1a", 0, 0, 0], ["Zn", "1c", 0.5, 0.5, 0.5], ["S", "2g", 0, 0.5, 0.276]], "relaxed_in": "r²SCAN", "starting_structure": "a calculated one from the Materials Project"}, "ground_state": {"method": "r²SCAN", "program": "our DFT code", "energy_above_hull_meV_per_atom": 20, "magnetic_order": "none"}, "notes_on_the_results": {"notes": ["Aligned by the mean electrostatic potential, HSE06's valence-band top lies 0.42 eV below r²SCAN's, and its conduction-band bottom 0.20 eV above r²SCAN's, whose gap is 1.92 eV with the supercell's settings. Unless it is said below, a deep level stays put while those edges move, so its depth changes by that edge's shift.", "At a charge of +2, it has 3 S at 2.10 to 2.23 Å, where Zn had 4 S at 2.35 Å. At a charge of +1, with one unpaired electron and 75% of the atoms' spin on three S, it has 2 S at 2.10 Å, where Zn had 4 S at 2.35 Å, and lies 0.5 Å off the site. At a charge of 0, it has 3 S at 2.14 to 2.47 Å, where Zn had 4 S at 2.35 Å, and lies 0.8 Å off the site. At a charge of −1, with one unpaired electron and 56% of the atoms' spin on one S, it has 1 S at 2.12 Å, where Zn had 4 S at 2.35 Å, and lies 1.2 Å off the site, and one S atom has moved 0.7 Å away from the defect's site. At a charge of −2, it has 1 S at 2.17 Å and 2 Cd at 2.58 to 2.62 Å, where Zn had 4 S at 2.35 Å, and lies 1.8 Å off the site, and one S atom has moved 1.3 Å away from the defect's site.", "These energies put the crystal 20 meV per atom above its competing phases, which is within the functional's error, so the chemical potentials are those at which those phases coexist.", "At a charge of −1 the defect can capture a hole from the valence-band top, which frees 1.77 eV. The atoms then move, by 10.1 amu^½ Å in mass-weighted distance, and give 1.06 eV to phonons, so the emission peaks at 0.71 eV. Of that relaxation, 0.12 eV is the correction for the cell's size, mostly for the ions' polarisation beyond it. The motion and its forces are only those within the cell. By the forces that set off that motion, the phonons' mean energy is 15 meV, and so the Huang–Rhys factor is 70. That makes the band 0.30 eV wide at half its height in the cold, and 0.56 eV at 300 K. The two states' parabolas cross 0.12 eV up, which is the classical barrier to capture without light. Any error in HSE06's gap passes into these energies. Stiff modes rule the phonons' mean energy, so the Huang–Rhys factor is a lower bound. In our tests in GaN, this method's emission peaks were 0.15 to 0.9 eV too low.", "So near the valence-band top, and at so high a charge, (+2/+1) may not lie in the gap at all, given the error of the correction for the cell's size.", "With the Fermi level at the valence-band top, the formation energy is 2.77 eV at a charge of +4. By these runs that charge is never stable, and in a larger cell the defect may not keep it.", "At a charge of +3, where it isn't stable, the last carriers may be the band's own, which only so small a cell holds near the defect. The size correction reaches 2.0 eV, so the energy at a charge of +3 is less sure. The level (+2/+1) lies inside r²SCAN's own valence band, and would leave the gap if it moved with that edge to HSE06's. The level (+2/+1) lies so near the valence-band top that the charge +2 may not be stable. The charge −1 is stable by only 0.03 eV, which is within this method's error, so it may not be stable at all. Only the nearest neighbours are listed, so longer bonds may be left out. HSE06 often makes so wide a gap too narrow, by a few tenths of an eV or, in the widest, by over 2 eV, so levels may lie further from one edge or both than is given, and one just inside the true gap may be missed. The edges' error also passes into the formation energies of charged states, and of those with a shallow or localised carrier.", "The remaining notes are on the crystal's structure and ground state.", "Another structure of this formula, one built by analogy in space group I-42d, lies 12 meV per atom below the crystal."]}, "run_times": {"this_property": ["Our DFT code, r²SCAN single point (4 atoms, 96 k-points): 2 s on 4 vCPUs (Intel Xeon).", "Our DFT code, HSE06 single point (4 atoms, 108 k-points): 6 s on 16 vCPUs (Intel Xeon).", "Our DFT code, r²SCAN single point with band energies (4 atoms, 216 k-points, bands at 4 k-points): 4 s on 4 vCPUs (Intel Xeon).", "Our DFT code, r²SCAN DFPT Γ-point phonons, permittivity and Born charges with their ground state (4 atoms, 150 k-points, 600-point k-mesh for the field's response in a reduced basis): 1.7 min on 4 vCPUs (Intel Xeon).", "pydefect, finite-size charge corrections, 25 runs: 2 to 4 s each on 4 vCPUs, summing to 70 s.", "Its runs, timed or not, include those on the perfect crystal, and any on an element, but not those behind its hull of competing phases."]}}